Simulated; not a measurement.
{"formula": "Mg9Si5", "space_group": "R-3c", "property": "electric field gradients and quadrupole couplings", "method": {"name": "r²SCAN", "program": "dft", "known_error": "In our tests on 74 crystals, 83 quadrupole couplings of various elements lay typically 10% from the measured ones, and within 25% four times in five, though small ones can be far off."}, "notes": ["The gradients are for atoms at rest. Vzz is the tensor's principal value of largest size. A coupling is the size of eQVzz/h, for the isotope's tabulated quadrupole moment Q (Stone, IAEA, INDC(NDS)-0833, 2021). A site's number counts its element's sites in the structure's order."], "caution": "Some of these results are doubtful; see the notes after them.", "values": {"sites": {"Mg1": {"Vzz_1e21_V_per_m2": 0.78, "asymmetry": 0.12, "Vzz_axis": "at 75° to its shortest bond (to Si)", "isotope": "25Mg", "quadrupole_coupling_size_MHz": 3.78, "highest_NQR_line_MHz": 1.13}, "Mg2": {"Vzz_1e21_V_per_m2": -0.88, "asymmetry": 0.59, "Vzz_axis": "at 12° to its shortest bond (to Si)", "isotope": "25Mg", "quadrupole_coupling_size_MHz": 4.23, "highest_NQR_line_MHz": 1.2}, "Si1": {"Vzz_1e21_V_per_m2": 9.04, "asymmetry": 0.0}, "Si2": {"Vzz_1e21_V_per_m2": 1.34, "asymmetry": 0.0}, "Si3": {"Vzz_1e21_V_per_m2": -0.75, "asymmetry": 0.0}}}, "structure": {"cell": {"a": 7.149, "c": 36.581}, "sites": [["Mg", "18e", 0.2536, 0, 0.25], ["Mg", "36f", 0.0369, 0.2888, 0.1372], ["Si", "6b", 0, 0, 0], ["Si", "12c", 0, 0, 0.0799], ["Si", "12c", 0, 0, 0.1933]], "relaxed_in": "r²SCAN", "starting_structure": "a calculated one from the Materials Project"}, "ground_state": {"method": "r²SCAN", "program": "dft", "energy_above_hull_meV_per_atom": 91, "magnetic_order": "none"}, "notes_on_the_results": {"notes": ["At Si1, Si2 and Si3, a coarser mesh of k-points may change the gradient by up to a quarter, or by 0.04 × 10²¹ V/m² where it is small.", "The remaining notes are on the crystal's structure and ground state.", "Another structure of this formula, one from the Materials Project in space group P6_3/m, lies 21 meV per atom below the crystal.", "The ground state's bands, in r²SCAN, touch or overlap only slightly, and that functional can close a real gap."]}, "run_times": {"this_property": ["r²SCAN single point with electric field gradients, 2 runs (28 atoms): 9 s (108 k-points) and 14 s (196 k-points) on 16 vCPUs (Intel Xeon)."]}}